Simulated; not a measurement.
{"formula": "Bi2(SO4)(TeO3)2", "space_group": "C2/c", "property": "effective masses", "method": {"name": "r²SCAN without spin–orbit coupling or phonons, as the bare bands' conductivity masses, averaged over each edge's carriers at 300 K", "program": "The DFT code and BoltzTraP2 26.3.1"}, "notes": ["A carrier's mass is the harmonic mean over directions.", "The distance to the next band is the least at one k-point, among the states within 0.1 eV of the edge.", "A density-of-states mass gives the effective density of states at 300 K, and can lie under the conductivity mass where a band isn't parabolic.", "Spin–orbit coupling on its heavy atoms can change the masses markedly.", "Coordinates of k are in the reciprocal axes of the conventional cell.", "The remaining notes are on the crystal's structure and ground state.", "With spin–orbit coupling a gap in r²SCAN is usually too narrow, so it needn't be nearer the real one than the gap without."], "caution": "Some of these results are doubtful; see the notes after them.", "structure": {"cell": {"a": 15.829, "b": 7.563, "c": 8.117, "beta": 112.79}, "sites": [["Bi", "8f", 0.1814, 0.1479, 0.1436], ["Te", "8f", 0.1139, 0.4263, 0.4647], ["S", "4e", 0, 0.8979, 0.25], ["O", "8f", 0.0128, 0.214, 0.9083], ["O", "8f", 0.0833, 0.0093, 0.2988], ["O", "8f", 0.1244, 0.3703, 0.2461], ["O", "8f", 0.1957, 0.2665, 0.6218], ["O", "8f", 0.2013, 0.3879, 0.0056]], "relaxed_in": "r²SCAN", "starting_structure": "a calculated one from the Materials Cloud three-dimensional crystals database, as copied in the data set Massive Atomic Diversity"}, "values": {"electron_mass_mₑ": 2.0, "electron_masses_by_direction_mₑ": {"at 15° from c": 1.0, "at 15° from the normal to the bc plane": 2.8, "along b": 7.1}, "electron_density_of_states_mass_mₑ": 3.5, "effective_density_of_conduction_states_at_300_K_per_cm3": 1.6e+20, "conduction_bottom_at": "near k = (1, 0.33, 0)", "distance_to_the_next_conduction_band_eV": 0.1, "hole_mass_mₑ": 4.9, "hole_masses_by_direction_mₑ": {"at 10° from a": 2.9, "along b": 7.6, "at 10° from the normal to the ab plane": 7.7}, "hole_density_of_states_mass_mₑ": 4.2, "effective_density_of_valence_states_at_300_K_per_cm3": 2.2e+20, "valence_top_at": "Γ", "distance_to_the_next_valence_band_eV": 0.0}, "ground_state": {"method": "r²SCAN", "program": "dft", "energy_above_hull_meV_per_atom": 0, "magnetic_order": "none"}, "notes_on_the_results": {"notes": ["The remaining notes are on the crystal's structure and ground state.", "Without spin–orbit coupling, a wide gap in r²SCAN of an oxide of Bi is typically within about 10% of the measured edge of absorption."], "on_the_method": {"known_error": "We have no test on bands as narrow as its holes', whose masses depend strongly on the functional, and whose real carriers often hop as small polarons."}}, "run_times": {"this_property": ["r²SCAN single point with band energies, 5 runs (30 atoms, 3×3×3 k-mesh): from 14 s (bands at 37 k-points) to 51 s (bands at 320 k-points) on 16 vCPUs, summing to 3.0 min.", "r²SCAN single point with band energies (30 atoms, 3×3×3 k-mesh, bands at 1 k-point): 13 s on 4 vCPUs (AMD EPYC).", "BoltzTraP2, band interpolation and Boltzmann transport (30 atoms, 10 bands, 528 irreducible k-points): 5 s on 4 vCPUs (AMD EPYC).", "Together these used 49 vCPU-minutes."]}}